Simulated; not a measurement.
{"formula": "KCuCl3", "space_group": "P2_1/c", "property": "Bader charges", "method": {"name": "r²SCAN+U+rVV10 (U = 3 eV on Cu), with Bader's analysis of the density", "program": "our DFT code", "known_error": "In our tests on over 100 crystals, our DFT code's and VASP's mean charges of an element differed by 0.01 e in the median, and by about 0.3 e at most, in perchlorates, where our DFT code's match a calculation with all the electrons."}, "notes": ["Sites are numbered by element in the order of the structure's list, and are given only where an element's atoms differ by 0.05 e or more.", "A Bader charge is not an oxidation state: in a salt it's usually smaller, and in an alloy it also counts how the atoms share the space.", "Our own script averages the atoms' charges, and gives any maximum of the density on a bond between two like atoms of a non-metal or metalloid to those atoms.", "The remaining notes are on the crystal's structure and ground state.", "In our tests on five chlorides and bromides, the gap in r²SCAN with a U was up to 1.5 eV too narrow.", "r²SCAN+U+rVV10 can choose the wrong magnetic order, or give one to a crystal that really has none."], "caution": "The crystal's structure or ground state is in some doubt; see the notes after the results.", "structure": {"cell": {"a": 3.888, "b": 12.194, "c": 10.542, "beta": 76.35}, "sites": [["K", "4e", 0.4954, 0.1646, -0.0069], ["Cu", "4e", 0.2205, 0.0505, 0.6361], ["Cl", "4e", -0.1537, 0.1957, 0.6766], ["Cl", "4e", 0.099, 0.4988, 0.346], ["Cl", "4e", 0.359, 0.0879, 0.4163]], "relaxed_in": "r²SCAN+U+rVV10 (U = 3 eV on Cu)", "starting_structure": "a calculated one from the Materials Project"}, "values": {"mean_charges_e": {"K": 0.86, "Cu": 1.0, "Cl": -0.62}, "charges_of_unlike_sites_e": {"Cl1": -0.66, "Cl2": -0.65, "Cl3": -0.56}, "mean_basin_volumes_Å3": {"K": 21.0, "Cu": 11.5, "Cl": 29.5}}, "ground_state": {"method": "r²SCAN+U+rVV10", "program": "our DFT code", "energy_above_hull_meV_per_atom": 23, "magnetic_order": "antiferromagnetic"}, "notes_on_the_results": {"notes": ["The remaining notes are on the crystal's structure and ground state.", "The crystal's relaxation moved far from the starting structure.", "The crystal lies 23 meV per atom above another structure of this formula, a measured one (COD 1528208) in space group P2_1/c too but with its atoms arranged differently."]}, "run_times": {"this_property": ["Our DFT code, r²SCAN+U+rVV10 single point with Bader charges (40 atoms, 48 k-points, spin-polarised): 80 s on 16 vCPUs (AMD EPYC)."]}}